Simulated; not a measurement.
{"formula": "Rb3K3SrI8", "space_group": "R-3m", "property": "lattice thermal conductivity", "of": {"temperature_K": 300}, "method": {"name": "the phonons' Boltzmann equation with three-phonon, four-phonon and isotope scattering, and wave-like tunnelling between branches, on forces from r²SCAN+rVV10", "program": "The DFT code, phono3py 4.13 and FourPhonon 1.3, with our own scripts for the force constants", "known_error": "In our tests near 300 K, some in PBEsol, crystals that were too anharmonic for this method or had imaginary modes came out at 0.3 to 4 times the measured value."}, "notes": ["Rb and K are ordered here on sites with like surroundings, over which a real sample may mix them at random. The conductivity is the ordered model's. Scattering by disorder is left out, so the disordered alloy's may be several times lower, above all where it mixes unlike masses.", "An element's sites are numbered in the order in which the structure lists them.", "Wavevectors q are in the reciprocal axes of the conventional cell.", "The values leave out spin–orbit coupling.", "The remaining notes are on the crystal's structure and ground state.", "The gap of a halide in r²SCAN+rVV10 is typically 25 to 35% too narrow, by our tests.", "With spin–orbit coupling a gap in r²SCAN+rVV10 is usually too narrow, so it needn't be nearer the real one than the gap without."], "caution": "Some of these results are doubtful; see the notes after them.", "structure": {"cell": {"a": 9.978, "c": 25.168}, "sites": [["Rb", "9d", 0.5, 0, 0.5], ["K", "9e", 0.5, 0, 0], ["Sr", "3a", 0, 0, 0], ["I", "6c", 0, 0, 0.2542], ["I", "18h", 0.1568, 0.8432, 0.0746]], "relaxed_in": "r²SCAN+rVV10", "starting_structure": "a calculated one from the Alexandria database"}, "values": {"conductivity_W_per_m_K": null}, "ground_state": {"method": "r²SCAN+rVV10", "program": "dft", "energy_above_hull_meV_per_atom": 13, "magnetic_order": "none"}, "notes_on_the_results": {"notes": ["The conductivity isn't settled, since in displacements as large as thermal motion's at 300 K the cubic forces are 32.9% of the harmonic ones, and we trust force constants of the lattice at rest only up to 30%. Its phonons' widths are on average 5.2% of their frequencies. The fitted force constants give no imaginary phonon.", "The solution itself came to 0.74 W/(m K), as a mean over directions. That and the figures below may be far off, and count as no values. In our tests, crystals that were too anharmonic mostly came out at 0.4 to 0.9 times their measured conductivities, but CuI at 4 times. The force constants were fitted to the forces in 84 randomly displaced supercells, with Born charges found by perturbation theory with r²SCAN.", "By direction, the solution came to 0.67 W/(m K) in the plane of a and b, and 0.90 along c.", "The heat capacity is 0.85 MJ/(m³ K). In displacements as large as classical thermal motion's, the cubic forces are 33% of the harmonic ones. The strongest bonds set that figure, which says little of a loosely held atom. Over all the modes, most of which carry little heat, the phonons' widths are on average 5.2% of their frequencies, and would be 3.2% without four-phonon scattering. Four-phonon collisions make 17% of the scattering of those that carry the heat.", "Half of the heat is carried by phonons below 26 cm⁻¹, and nine tenths below 56, in a spectrum that reaches 142. Half is carried by free paths of over 8.3 nm, in modes that hold 4.6% of the heat capacity. Half is carried by phonons that are faster than 1.1 km/s, and half by those that live longer than 7.8 ps. These medians follow whichever modes still carry the heat, so more scattering can raise them.", "By frequency, in steps of 10 cm⁻¹ from zero, the shares of the heat are 13, 24, 19, 17, 10, 10 and 4%, with 2% above 70. By branch, counted from the lowest at each wavevector, the first 6 carry 21, 15, 13, 5, 4 and 4%, and the other 39 together 39%.", "These are the 8 modes with the largest shares of the heat on this mesh of 441 wavevectors, each with its number of equivalent wavevectors, its frequency, speed and lifetime, and their joint share: branch 2 at q = (0, 1/7, 1/3), ×6, 7 cm⁻¹, 1.0 km/s, 130 ps, 2.7%; branch 3 at q = (0, 0, 1/3), ×2, 10 cm⁻¹, 2.2 km/s, 74 ps, 2.4%; branch 1 at q = (0, 1/7, 1/3), ×6, 7 cm⁻¹, 0.94 km/s, 88 ps, 1.6%; branch 3 at q = (1/7, 0, 1/3), ×6, 16 cm⁻¹, 2.1 km/s, 16 ps, 1.4%; branch 1 at q = (1/7, 0, 1/3), ×6, 9 cm⁻¹, 1.7 km/s, 24 ps, 1.4%; branch 2 at q = (1/7, 0, 0), ×6, 8 cm⁻¹, 1.8 km/s, 18 ps, 1.4%; branch 1 at q = (1/7, 0, 0), ×6, 7 cm⁻¹, 1.6 km/s, 22 ps, 1.4%; branch 2 at q = (1/7, 1/7, 1/3), ×12, 14 cm⁻¹, 1.9 km/s, 11 ps, 1.3%. The modes nearest Γ also stand for the longer waves that the mesh misses, so their shares, and those of the lowest frequencies, depend on the mesh. The four-phonon rates are sampled at random, so the lifetime and share of a mode that is scattered mostly that way can be far off.", "It would be 20% higher without four-phonon scattering, the same with one isotope of each element, and 2% lower by relaxation times, which treat every collision as resisting the flow. Tunnelling between modes gives 18% of it, or 0.13 W/(m K), which is left out of the shares of the heat above. Our own correction for the longest sound waves, which phono3py's mesh samples poorly, gives 5% of the conductivity. In grains of 100 nm, whose walls scatter every phonon, it is 0.66 W/(m K), or 89% as much. That includes 0.13 W/(m K) of tunnelling, which was calculated again with the walls' scattering added to the modes' widths. Of the heat in those grains, tunnelling aside, half is carried below 30 cm⁻¹ and nine tenths below 57, and the lowest three branches carry 43%. With tunnelling, the conductivity within such a grain is 0.60 W/(m K) along a, 0.60 along b and 0.77 along c. Tunnelling isn't calculated again for the mean values without four-phonon scattering and with one isotope of each element, but is held at 0.13 W/(m K).", "By the fitted force constants, the lowest optical mode at Γ is 24 cm⁻¹, moving the atoms mostly perpendicular to c, with 59% of its kinetic energy on I (59% on I2) and 35% on Rb; and the lowest mode of the waves that double the cell, at q = (0, 1/2, 1), is 14 cm⁻¹, moving the atoms mostly perpendicular to c, with 64% of its kinetic energy on I (46% on I2 and 18% on I1), 26% on Rb and 10% on K. Under 40 cm⁻¹ the fit can be off by tens of cm⁻¹, and can hide a weak instability. A mode can be low because its atoms are heavy, so these shares needn't show which atom is held most loosely.", "At 300 K its phonons are strongly damped. Heat then also shifts their frequencies, which is left out, and can change the value by a third or more.", "A separate calculation of its harmonic spectrum, by frozen waves, found no imaginary mode at its own wavevectors."]}, "run_times": {"this_property": ["Drawing of randomly displaced supercells: 2 s on 4 vCPUs (AMD EPYC).", "r²SCAN+rVV10 single point, 88 runs: from 6 s (45 atoms, 2 k-points) to 69 s (75 atoms, 4 k-points) on 16 vCPUs, summing to 37 min.", "r²SCAN DFPT permittivity and Born charges with their ground state (15 atoms, 16 k-points, further k-points of its own for the field's response): 40 s on 16 vCPUs (Intel Xeon).", "phono3py and FourPhonon, phonon Boltzmann transport with three-phonon scattering and randomly sampled four-phonon processes, after a fit of force constants to given forces (15 atoms, 441 three-phonon q-points): 3.2 min on 16 vCPUs (AMD EPYC).", "Together these used 11 vCPU-hours."]}}